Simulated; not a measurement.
{"material": "amorphous SiO₂/largely crystalline HfO₂ with an oxide layer of 50% Ta and 50% Y, at 3.6×10¹⁴ cations/cm²", "family": "thinner and thicker dipole layers between amorphous silica and largely crystalline hafnia", "design": {"dopant": "Y", "codopant": "Ta", "share": 50, "cations": 4}, "added_cations_1e14_per_cm2": {"Ta": 1.81, "Y": 1.81}, "method": "Learned potentials made this structure. NEP89 quenched the two films, and PET-MAD relaxed them, and then, with every mass set to 25 u, melted the middle of the stack at 5000 K, held it at 3200 K for 4.5 ps, cooled it to 1400 K in 9 ps and then to 100 K, and relaxed it. r²SCAN at 500 eV (PAW, Γ point, dipole correction) then relaxed it for up to 12 steps, towards 0.12 eV/Å. Atoms tagged 0 stayed where the potentials put them, and those tagged 2 moved as one body. The undoped stacks' and crystalline oxides' values were calculated beforehand in the DFT code, with the same PAW files. A threshold shift is the vacuum step of a blank, which is the same stack with a layer of HfO₂, less this stack's. The blank's layer has as many cations as this one. What HSE06 adds to the blank is taken from a blank with eight. No cell was tested for whether bonds still join the silica to the hafnia.", "check_against_measurements": "At this dose the method failed its check. With La, Al and Y, mean shifts from the blank were 0.165 V off, where predicting no shift gives 0.166, though the three came out in the measured order. From the stack with no layer, which wasn't the check's zero, they were 0.05 V off. The measured values were interpolated or scaled from other doses, and the other elements and quantities are unchecked at this one. Measured with Ta alone, in other stacks: about +0.1 V from a cap of unknown dose (Sato et al., VLSI Symposium 2008). Measured with Y alone, in other stacks: −0.14 V for 0.1 nm of its oxide, and −0.22 V for 0.7 nm (Zheng et al., IEEE Transactions on Electron Devices, 2022).", "limits": "There is no silicon channel, gate metal or fixed charge, and the layer was put at the interface by hand. The potentials have no explicit long-range electrostatics. PET-MAD's energies favour large dipoles more than r²SCAN's do, so it probably exaggerates differences between layers. The slab's free faces can set its gap. The melt's height is fixed by an assumed volume for each oxide, which the added thickness mostly repeats.", "note": "This is one small glass. Its step scatters from glass to glass by 0.6 to 1.2 V, depending on the layer, so only the mean of many is a prediction. A state's shares are as the DFT code divides it among the atoms, and another division would give other shares.", "zero_of_the_shifts": "The blank only adds HfO₂ to HfO₂, which should shift nothing, yet its vacuum step lies 0.21 ± 0.05 V from that of the stack with no layer, for an unknown cause. So the zero of these shifts is unsure by about that much, and those from the blank were mostly more negative than the measured ones. This layer's mean shift is negative from the blank and positive from the stack with no layer, so the calculation doesn't show which way it moves a threshold.", "threshold_shift_of_all_cells_V": {"mean": -0.13, "standard_error": 0.082, "cells": 127, "mean_from_the_stack_with_no_layer": 0.084}, "r2SCAN": {"vacuum_step_hafnia_less_silica_eV": -0.685, "slab_gap_eV": 3.426, "highest_filled_state_shares": {"O": 0.93, "Si": 0.07, "Hf": 0.0, "Y": 0.0, "Ta": 0.0}, "lowest_empty_state_shares": {"O": 0.35, "Si": 0.03, "Hf": 0.04, "Y": 0.02, "Ta": 0.57}, "threshold_shift_V": -0.122, "largest_force_left_eV_per_angstrom": 0.274, "dopants": {"Ta": {"effective_coordination_number": 5.09, "oxygen_bond_angstrom": 1.958, "share_of_its_oxygens_on_Si": 0.36, "share_of_its_oxygens_on_Hf": 0.55}, "Y": {"effective_coordination_number": 4.52, "oxygen_bond_angstrom": 2.166, "share_of_its_oxygens_on_Si": 0.11, "share_of_its_oxygens_on_Hf": 0.78}}, "Si_O_Si_bridges": 43, "oxygens_on_one_Si": 10, "O_O_bonds": 0}, "HSE06_on_that_structure": {"vacuum_step_hafnia_less_silica_eV": -0.748, "slab_gap_eV": 4.636}, "structure_from_the_learned_potentials": {"cell_angstrom": [10.5, 10.5, 28.0], "elements": "O Si Si O O Si Si O O Si O O Si O O O O O Si O O O O O O O O O Si O O Si O O O Si Si O O O Si O O O Si O O Si O O Si Si Si O Si O O O O Si O O Si Si Si O Si Si O O O O Hf Hf O Hf Hf O O O Hf Hf O O O O O O O O O O Hf O O O Hf Hf Hf O O O O O O Hf O Hf O O O O O O O O O Hf Hf Hf O O O Hf O O O Hf O O Hf Hf Hf O O Hf O O Hf O O Hf O Hf Y Ta O Y O O O O O Ta O O", "tags": "100010111110100100110000101010101110111100001000010111000110101000100110121112112212122212122221121221112221121211222221211111121211212222111122111111111111", "positions_angstrom": [[9.977, 0.136, 9.784], [2.773, 7.508, 6.085], [5.548, 6.995, 6.889], [3.584, 1.217, 7.83], [1.926, 0.421, 9.785], [3.217, 6.475, 8.595], [0.098, 4.144, 10.137], [3.199, 3.846, 12.59], [0.491, 1.159, 11.988], [4.409, 9.986, 15.287], [6.872, 4.449, 10.354], [2.497, 7.604, 7.684], [0.584, 1.149, 10.367], [8.548, 8.969, 5.927], [0.393, 4.509, 6.663], [1.596, 7.379, 12.483], [6.854, 7.806, 7.401], [10.115, 5.268, 9.026], [3.31, 1.161, 9.418], [5.6, 8.227, 11.011], [9.142, 8.653, 8.497], [6.147, 5.694, 6.127], [2.276, 0.732, 5.697], [8.913, 0.657, 7.464], [0.844, 8.459, 10.046], [10.33, 0.14, 5.319], [4.653, 4.472, 17.152], [8.212, 4.478, 7.37], [10.493, 0.533, 13.43], [4.796, 1.503, 5.547], [9.33, 3.944, 11.19], [2.027, 4.667, 6.617], [4.536, 0.174, 10.008], [0.009, 1.808, 14.47], [5.45, 2.379, 9.951], [0.05, 9.358, 8.917], [5.515, 3.969, 9.592], [0.39, 2.609, 9.668], [5.638, 0.257, 12.047], [3.089, 9.179, 11.518], [6.69, 4.342, 6.828], [7.545, 0.778, 5.203], [4.416, 7.71, 5.932], [2.776, 3.269, 6.207], [6.069, 1.058, 10.642], [5.593, 3.934, 7.97], [2.401, 5.958, 5.649], [9.656, 5.201, 7.479], [9.346, 6.672, 6.868], [8.227, 2.517, 9.251], [8.824, 0.057, 5.932], [2.986, 3.932, 11.027], [2.078, 7.99, 10.996], [1.47, 4.611, 10.862], [1.202, 10.078, 6.024], [2.55, 5.073, 8.105], [4.798, 6.534, 8.249], [8.903, 0.098, 13.372], [2.998, 2.503, 10.257], [6.364, 1.635, 5.96], [4.218, 4.686, 10.225], [6.475, 1.238, 7.543], [7.951, 3.276, 10.665], [3.366, 1.736, 6.314], [7.773, 1.135, 8.526], [0.888, 9.844, 7.615], [4.676, 9.413, 11.201], [8.456, 7.984, 7.192], [6.737, 3.186, 5.715], [2.879, 6.897, 10.123], [7.163, 0.258, 9.754], [1.851, 8.677, 5.431], [4.512, 3.18, 18.654], [4.598, 2.224, 22.371], [7.26, 2.079, 11.633], [8.136, 3.358, 18.709], [1.248, 8.885, 18.661], [2.847, 1.076, 22.795], [2.864, 4.713, 19.072], [2.57, 7.462, 18.21], [2.845, 10.142, 21.268], [6.351, 10.14, 21.266], [3.314, 0.639, 15.135], [4.598, 3.477, 20.789], [6.414, 2.151, 18.828], [6.35, 8.768, 22.736], [9.848, 8.767, 22.747], [8.109, 8.729, 20.784], [10.148, 7.542, 18.238], [2.846, 6.329, 22.796], [6.166, 9.983, 19.07], [4.598, 0.753, 20.98], [9.846, 4.887, 21.272], [8.098, 6.005, 20.976], [6.349, 1.076, 22.794], [4.856, 9.65, 16.846], [8.215, 8.417, 18.546], [4.598, 7.475, 22.368], [3.049, 5.748, 17.089], [1.09, 8.729, 20.784], [8.1, 3.479, 20.787], [8.187, 1.951, 16.938], [6.481, 4.63, 19.121], [2.985, 9.806, 19.175], [1.097, 0.756, 20.979], [2.845, 4.888, 21.274], [4.597, 6.002, 20.981], [0.958, 3.661, 18.676], [8.127, 9.99, 17.285], [6.35, 3.517, 22.742], [2.554, 3.432, 15.827], [8.1, 0.756, 20.976], [2.524, 2.294, 18.55], [9.723, 4.689, 19.182], [1.097, 3.478, 20.792], [2.844, 8.768, 22.736], [6.348, 6.327, 22.794], [8.1, 2.223, 22.369], [6.348, 4.889, 21.271], [7.172, 0.955, 13.498], [4.599, 8.728, 20.784], [4.623, 7.037, 17.038], [0.265, 2.528, 16.869], [6.322, 0.666, 17.484], [8.474, 4.469, 16.828], [5.904, 0.071, 14.802], [9.779, 2.115, 19.117], [8.1, 7.475, 22.367], [8.111, 7.166, 16.856], [9.844, 3.515, 22.746], [9.776, 0.749, 17.696], [2.484, 1.638, 16.616], [1.094, 7.476, 22.368], [1.016, 5.216, 17.301], [9.845, 6.323, 22.796], [9.848, 10.137, 21.269], [9.848, 1.072, 22.797], [1.096, 6.004, 20.98], [4.576, 8.478, 18.55], [3.584, 8.726, 14.611], [4.541, 1.699, 17.218], [9.909, 6.271, 16.639], [2.848, 3.518, 22.747], [1.097, 2.222, 22.374], [6.403, 5.887, 17.341], [9.306, 3.092, 15.531], [7.839, 2.589, 14.393], [1.836, 4.37, 14.144], [10.141, 4.646, 14.886], [0.928, 9.762, 13.869], [9.856, 9.862, 19.184], [0.339, 7.56, 15.369], [2.524, 6.272, 15.033], [1.803, 8.031, 14.271], [6.416, 7.491, 18.841], [1.09, 10.432, 17.218]]}, "structure_after_r2SCAN": {"cell_angstrom": [10.5, 10.5, 28.0], "elements": "O Si Si O O Si Si O O Si O O Si O O O O O Si O O O O O O O O O Si O O Si O O O Si Si O O O Si O O O Si O O Si O O Si Si Si O Si O O O O Si O O Si Si Si O Si Si O O O O Hf Hf O Hf Hf O O O Hf Hf O O O O O O O O O O Hf O O O Hf Hf Hf O O O O O O Hf O Hf O O O O O O O O O Hf Hf Hf O O O Hf O O O Hf O O Hf Hf Hf O O Hf O O Hf O O Hf O Hf Y Ta O Y O O O O O Ta O O", "tags": "100010111110100100110000101010101110111100001000010111000110101000100110121112112212122212122221121221112221121211222221211111121211212222111122111111111111", "positions_angstrom": [[9.987, 0.151, 9.776], [2.773, 7.508, 6.085], [5.548, 6.995, 6.889], [3.584, 1.217, 7.83], [1.92, 0.425, 9.773], [3.217, 6.475, 8.595], [0.104, 4.138, 10.119], [3.367, 3.922, 12.485], [0.464, 1.373, 11.919], [4.47, 10.396, 15.086], [6.854, 4.462, 10.322], [2.497, 7.604, 7.684], [0.586, 1.202, 10.314], [8.548, 8.969, 5.927], [0.393, 4.509, 6.663], [1.599, 7.392, 12.474], [6.854, 7.806, 7.401], [10.115, 5.268, 9.026], [3.311, 1.151, 9.413], [5.589, 8.211, 11.054], [9.142, 8.653, 8.497], [6.147, 5.694, 6.127], [2.276, 0.732, 5.697], [8.913, 0.657, 7.464], [0.846, 8.463, 10.037], [10.33, 0.14, 5.319], [4.787, 4.997, 16.798], [8.212, 4.478, 7.37], [10.462, 0.659, 13.324], [4.796, 1.503, 5.547], [9.328, 3.934, 11.143], [2.027, 4.667, 6.617], [4.533, 0.152, 9.982], [-0.106, 1.761, 14.52], [5.396, 2.373, 9.921], [0.05, 9.358, 8.917], [5.503, 3.963, 9.574], [0.401, 2.64, 9.554], [5.631, 0.271, 12.007], [3.091, 9.188, 11.518], [6.69, 4.342, 6.828], [7.545, 0.778, 5.203], [4.416, 7.71, 5.932], [2.776, 3.269, 6.207], [6.04, 1.051, 10.595], [5.593, 3.934, 7.97], [2.401, 5.958, 5.649], [9.656, 5.201, 7.479], [9.346, 6.672, 6.868], [8.222, 2.536, 9.197], [8.824, 0.057, 5.932], [3.012, 3.93, 10.963], [2.073, 7.998, 10.999], [1.471, 4.586, 10.88], [1.202, 10.078, 6.024], [2.55, 5.073, 8.105], [4.798, 6.534, 8.249], [8.913, 0.146, 13.15], [2.965, 2.496, 10.232], [6.364, 1.635, 5.96], [4.189, 4.7, 10.113], [6.475, 1.238, 7.543], [7.95, 3.305, 10.6], [3.366, 1.736, 6.314], [7.773, 1.135, 8.526], [0.888, 9.844, 7.615], [4.691, 9.42, 11.226], [8.456, 7.984, 7.192], [6.737, 3.186, 5.715], [2.867, 6.897, 10.121], [7.159, 0.254, 9.735], [1.851, 8.677, 5.431], [4.643, 3.714, 18.297], [4.742, 2.836, 22.008], [7.232, 2.108, 11.518], [8.236, 3.886, 18.337], [1.374, 9.458, 18.325], [2.991, 1.688, 22.432], [3.022, 5.246, 18.74], [2.682, 7.989, 17.959], [2.989, 10.753, 20.904], [6.494, 10.752, 20.903], [3.422, 1.05, 14.784], [4.742, 4.089, 20.426], [6.507, 2.697, 18.52], [6.494, 9.379, 22.373], [9.992, 9.378, 22.384], [8.253, 9.341, 20.421], [10.218, 8.092, 18.268], [2.99, 6.94, 22.433], [6.413, 10.509, 18.732], [4.742, 1.364, 20.617], [9.989, 5.498, 20.909], [8.241, 6.617, 20.613], [6.493, 1.687, 22.431], [4.856, 10.196, 16.668], [8.241, 9.04, 18.262], [4.741, 8.086, 22.004], [3.203, 6.267, 16.829], [1.234, 9.34, 20.421], [8.244, 4.091, 20.424], [8.227, 2.477, 16.689], [6.651, 5.204, 18.734], [3.09, 10.379, 18.838], [1.241, 1.368, 20.615], [2.988, 5.5, 20.911], [4.74, 6.614, 20.618], [1.09, 4.099, 18.314], [8.256, 10.51, 16.87], [6.493, 4.128, 22.379], [2.66, 3.828, 15.38], [8.244, 1.367, 20.612], [2.674, 2.82, 18.178], [9.857, 5.356, 18.702], [1.24, 4.089, 20.428], [2.987, 9.38, 22.372], [6.492, 6.939, 22.431], [8.244, 2.834, 22.006], [6.492, 5.501, 20.908], [7.278, 1.136, 13.357], [4.743, 9.339, 20.421], [4.735, 7.587, 16.742], [0.394, 3.054, 16.511], [6.447, 1.219, 17.146], [8.703, 4.954, 16.407], [6.006, 0.404, 14.698], [9.932, 2.716, 18.728], [8.243, 8.086, 22.004], [8.288, 7.691, 16.671], [9.987, 4.126, 22.382], [9.902, 1.275, 17.274], [2.627, 2.124, 16.234], [1.238, 8.087, 22.005], [1.226, 5.594, 16.9], [9.988, 6.935, 22.433], [9.992, 10.748, 20.906], [9.991, 1.683, 22.434], [1.239, 6.615, 20.617], [4.659, 8.986, 18.28], [3.68, 9.096, 14.478], [4.689, 2.252, 16.838], [10.04, 6.709, 16.883], [2.991, 4.129, 22.384], [1.241, 2.834, 22.01], [6.518, 6.464, 16.963], [9.421, 3.492, 15.151], [7.947, 2.817, 14.089], [1.987, 4.906, 13.749], [10.303, 4.69, 14.109], [0.97, 9.931, 13.641], [9.983, 10.497, 18.814], [0.644, 7.935, 15.504], [2.783, 6.65, 14.801], [1.919, 8.325, 14.196], [6.498, 8.025, 18.53], [1.225, 10.941, 16.864]]}, "run_times": ["melt and quench of 2 cells with the learned potential PET-MAD, 64 runs (156 atoms): 2,221 to 5,518 s each on 4 vCPUs (AMD EPYC, Intel Xeon).", "r²SCAN relaxation, 127 runs (156 atoms): 96 to 543 s each on 16 vCPUs (AMD EPYC, Intel Xeon).", "HSE06 single point, 4 runs (156 atoms): 345 to 803 s each on 16 vCPUs (AMD EPYC, Intel Xeon)."]}